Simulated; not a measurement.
{"formula": "Ca3Zn4Sn2", "space_group": "C2/m", "property": "optical response and colour of a metal", "method": {"name": "r²SCAN", "program": "dft", "known_error": "In our tests on 21 metals, its reflectance near 633 nm missed the measured one by 4 percentage points in the median, but by 19 to 28 in copper, TiN and AuAl₂, and in an earlier test by 38 in VN."}, "notes": ["The spectrum is that of independent particles, without local fields or spin–orbit coupling. The free electrons' damping isn't calculated, but taken as 0.1 eV. The transitions between bands are smeared by 0.1 eV, and their lifetimes, which would smooth peaks and dips, are left out.", "A reflectance is a flat surface's at normal incidence, and the colour is that of its mirror reflection in daylight. They and ε are means over polarisations. The film is free-standing and has that mean ε, and the sunlight is AM1.5G. The sphere is far smaller than the wavelength, and a value for a range is a mean over photon energy.", "The lowest plasmon is taken as the first energy at which ε₁ rises through zero with an ε₂ under 2, or under 5 if that zero is sharp. The strongest peak of energy loss can lie far higher. Over 8 eV ε₁ often grazes zero, so the plasmon can be many eV wide, and another zero could have counted. Its energy hasn't been tested against measurement."], "values": {"unscreened_plasma_energy_of_free_electrons_eV": 3.51, "least_unscreened_plasma_energy_over_polarisations_eV": 2.72, "polarisation_of_plasmon_and_onset": "in the direction in which the crystal conducts best", "lowest_plasmon_eV": 12.44, "interband_onset_eV": null, "reflectance_percent": {"450 nm": 55, "550 nm": 63, "633 nm": 67, "650 nm": 67}, "permittivity_at_633_nm": {"ε1": -5.7, "ε2": 26}, "interband_ε2": {"0.5 eV": 16, "0.75 eV": 24, "1 eV": 23, "1.25 eV": 29, "1.5 eV": 27, "2 eV": 24, "3 eV": 9.2, "5 eV": 5.5}, "plasmonic_quality_−ε1/ε2_at_633_nm": 0.22, "colour_CIELAB": {"L*": 83, "a*": 0, "b*": 8, "C*": 8}, "sunlight_absorbed_by_an_opaque_piece_percent": 41, "daylight_through_a_10_nm_film_percent": 23, "width_of_hyperbolic_range_eV": 0.0, "absorption_of_a_small_sphere_in_water_um2_per_um3": {"400 to 700 nm": 21, "700 to 1350 nm": 3.3}, "mean_interband_ε2_from_800_to_2500_nm": 25}, "structure": {"cell": {"a": 10.984, "b": 4.55, "c": 8.902, "beta": 110.42}, "sites": [["Ca", "2a", 0, 0, 0], ["Ca", "4i", 0.3336, 0, 0.3299], ["Zn", "4i", 0.0606, 0, 0.4052], ["Zn", "4i", 0.2816, 0, 0.961], ["Sn", "4i", 0.3899, 0, 0.726]], "relaxed_in": "r²SCAN", "starting_structure": "a guess, made by putting other elements into a known structure and scaling its cell"}, "ground_state": {"method": "r²SCAN", "program": "dft", "energy_above_hull_meV_per_atom": 27, "magnetic_order": "none"}, "notes_on_the_results": {"notes": ["The free electrons' plasma energy is 3.51 eV (4.1 nearly perpendicular to the bc plane, 3.5 along b and 2.7 at 3° from c). The plasmon is given for light polarised in the direction in which the crystal conducts best. That polarisation's ε₁ first rises through zero at 0.64 eV, but with an ε₂ of 39 that is too damped to count as a plasmon. The lowest zero that is sharp, or has little loss, is the plasmon at 12.44 eV.", "Up to 8 eV, the mean ε₂ of the transitions between bands has a local peak of 30 at 1.2 eV. For light polarised in the direction in which the crystal conducts best, the ε₂ of the transitions between bands is already over 1 at 0.3 eV, the lowest energy that is looked at, so no onset is given. A clear window, in which it stays under 1 just above the plasmon, is looked for only where the plasmon lies under 5 eV.", "At 633 nm, by axis, ε is −14 + 10i at 52° from a, −4.3 + 37i at 31° from c and 1.4 + 30i along b. Depending on the polarisation, the reflectance runs from 59 to 76%, a contrast of 16 points by the unrounded values.", "The absorption of a small sphere of it in water has no strong, clear peak between 0.5 and 5 eV, but rises to 81 μm² per μm³ by 5 eV. The sphere's plasmon needs ε₁ near −3.5 and a small ε₂.", "From 1.19 eV to 1.99 eV, ε₁ is negative for one polarisation and positive for another, and that is the widest of several such stretches. But to count as hyperbolic it has to be larger in size than ε₂ in both, and no such range is 0.05 eV wide. Within that stretch it comes nearest at 1.56 eV, where ε is −25 + 28i at 47° from a and 25 + 28i at 27° from c."]}, "run_times": {"this_property": ["r²SCAN single point with independent-particle optics (9 atoms, 288 k-points, 128 bands, k·p interpolation between the k-points): 3.2 min on 4 vCPUs (Intel Xeon)."]}}